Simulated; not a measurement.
{"formula": "MgCl2·12H2O", "space_group": "P2_1/c", "property": "orbital make-up of the electronic states", "method": {"name": "r²SCAN+rVV10, with Löwdin's projections of the states", "program": "our DFT code", "known_error": "In our tests on 61 crystals, our DFT code and VASP agreed within 0.05 eV on a centre and 1 point on a share nine times in ten, but another choice of orbitals often changes a share by 10 to 60% of itself, and typically moves a centre by 0.1 eV, or by 0.3 for an early metal's d and 0.7 for a metal's p."}, "notes": ["Our DFT code projects the states on free atoms' orbitals, made orthogonal by Löwdin's method, and our own script averages over energy, so counts and shares are approximate.", "A shell's centre is the mean energy of the middle 80% of its filled states, over all its element's atoms, and its marks are the means around their 10% and 90% points. Its count includes its share of the bonds, so a formally empty shell has one too.", "What a shell has below the lowest energy that is counted, as in the 2s bands of N, O and F, is left out, so its count can be short.", "Energies are from the valence-band top, and states are counted down to −12 eV. A shell may have gaps between its marks, so its centre is a mean and needn't be a level. Weight in a distant band can pull a mark far out, and the centre too.", "The shares of the highest filled and the lowest empty state are means over any states that are degenerate with them. Those within 0.3 eV can differ, since a flatter band nearby can outweigh that state.", "The rest of the states lies in shells that aren't named, such as most elements' outer s, or in no orbital, as between the atoms. At the lowest empty state it is so large that the named shells are a poor description. Most metals' empty p shells aren't projected on, so their neighbours' counts and shares take in part of that weight.", "The remaining notes are on the crystal's structure and ground state.", "In a crystal of molecules, the gap in r²SCAN+rVV10 was typically 35 to 45% narrower than by G₀W₀ in our tests."], "structure": {"cell": {"a": 7.312, "b": 14.123, "c": 8.702, "beta": 117.63}, "sites": [["Mg", "2a", 0, 0, 0], ["O", "4e", 0.0247, 0.1269, 0.1266], ["O", "4e", 0.1428, 0.1504, 0.469], ["O", "4e", 0.1961, 0.0563, 0.9162], ["O", "4e", 0.2481, 0.5519, 0.7166], ["O", "4e", 0.3504, 0.0112, 0.6917], ["O", "4e", 0.4251, 0.2109, 0.0867], ["H", "4e", 0.0194, 0.1668, 0.4794], ["H", "4e", 0.0726, 0.1337, 0.2519], ["H", "4e", 0.0786, 0.6757, 0.4288], ["H", "4e", 0.2382, 0.2046, 0.5163], ["H", "4e", 0.2442, 0.5946, 0.8023], ["H", "4e", 0.252, 0.0307, 0.8423], ["H", "4e", 0.2824, 0.1104, 0.978], ["H", "4e", 0.2668, 0.0577, 0.6012], ["H", "4e", 0.3221, 0.5503, 0.1347], ["H", "4e", 0.3935, 0.5387, 0.749], ["H", "4e", 0.4741, 0.7346, 0.4483], ["H", "4e", 0.5035, 0.2043, 0.2126], ["Cl", "4e", 0.2702, 0.6916, 0.0167]], "relaxed_in": "r²SCAN+rVV10", "starting_structure": "a measured one from the Crystallography Open Database"}, "values": {"filled_shells": {"O 2p": {"electrons_per_atom": 5.1, "centre_eV": -2.88, "lower_mark_eV": -6.4, "upper_mark_eV": -0.3}, "H 1s": {"electrons_per_atom": 0.4, "centre_eV": -5.9, "lower_mark_eV": -6.6, "upper_mark_eV": -3.0}, "Cl 3p": {"electrons_per_atom": 5.6, "centre_eV": -0.24, "lower_mark_eV": -1.4, "upper_mark_eV": -0.1}}, "shares_within_0.3_eV_of_the_valence_band_top_percent": {"Cl 3p": 61, "O 2p": 38, "H 1s": 1, "the rest": 1}, "shares_within_0.3_eV_of_the_conduction_band_bottom_percent": {"H 1s": 58, "O 2p": 2, "the rest": 39}, "shares_of_the_highest_filled_state_percent": {"Cl 3p": 59, "O 2p": 40, "the rest": 1}, "shares_of_the_lowest_empty_state_percent": {"H 1s": 59, "O 2p": 2, "the rest": 40}}, "ground_state": {"method": "r²SCAN+rVV10", "program": "our DFT code", "energy_above_hull_meV_per_atom": 5, "magnetic_order": "none"}, "run_times": {"this_property": ["Our DFT code, r²SCAN+rVV10 single point with density of states (78 atoms, 48 k-points, 288-point k-mesh for the density of states): 7.8 min on 16 vCPUs (Intel Xeon)."]}}